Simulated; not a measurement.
{"material": "amorphous Ti₆₆W₂₂Nb₁₂ oxide", "nominal_atomic_percent": {"Nb": 3.66, "O": 69.51, "Ti": 20.12, "W": 6.71}, "how_its_cells_were_made": "The learned potential PET-MAD-S 1.6 cooled 6 melts of about 100 atoms (starting temperature 2700 to 3100 K) at 59 to 68 K/ps, with its pressure corrected to DFT's, to 45% of their starting temperature, and then to 300 K in a few ps. VASP, in r²SCAN+rVV10 without spin, then relaxed each glass's atoms and volume at 0 K. Springs kept the hot anions from pairing. So fast a quench leaves more disorder than a real glass has, and the composition may really crystallise or unmix.", "cell": "Number 4 of 6. One cell's values scatter about the glass's.", "atoms_in_the_cell": {"Nb": 2, "O": 68, "Ti": 21, "W": 7}, "structure": {"method": "A learned potential's quench, last relaxed in r²SCAN+rVV10 by our DFT code.", "cubic_cell_side_angstrom": 10.766, "positions_angstrom": {"Nb": [[9.37, 8.39, 0.57], [4.14, 7.24, 0.57]], "O": [[7.95, 6.42, 6.44], [5.49, 8.14, 5.11], [1.3, 0.21, 7.46], [9.59, 2.34, 1.97], [2.88, 5.03, 6.23], [3.21, 2.68, 10.68], [1.16, 2.46, 8.39], [4.04, 7.35, 7.11], [0.69, 1.86, 10.6], [2.37, 2.36, 2.25], [4.34, 1.51, 4.0], [7.03, 0.87, 2.53], [2.44, 7.03, 1.24], [3.38, 6.68, 4.2], [4.63, 5.3, 1.4], [2.38, 9.03, 3.29], [2.89, 4.01, 8.46], [0.92, 6.6, 5.44], [5.07, 8.84, 0.28], [1.46, 8.51, 7.34], [7.67, 6.84, 3.59], [2.5, 0.27, 9.91], [7.91, 1.54, 0.1], [10.52, 2.55, 6.32], [5.03, 7.44, 2.52], [9.0, 3.57, 8.32], [0.13, 4.79, 10.11], [9.47, 6.51, 1.4], [10.6, 8.5, 2.28], [2.19, 6.36, 8.77], [7.76, 8.61, 1.64], [7.18, 1.77, 8.03], [8.55, 8.34, 9.7], [6.53, 8.35, 7.72], [9.74, 8.03, 4.64], [0.33, 9.69, 9.53], [7.95, 3.53, 5.82], [9.37, 5.2, 4.26], [0.47, 9.77, 5.27], [9.65, 1.02, 8.45], [3.42, 4.24, 3.41], [5.38, 5.01, 7.61], [3.52, 9.67, 5.57], [7.94, 5.94, 8.99], [1.34, 3.76, 4.8], [0.38, 4.74, 7.36], [2.64, 1.93, 6.04], [5.38, 0.77, 9.95], [6.03, 10.63, 6.23], [2.92, 8.44, 10.01], [0.74, 5.88, 2.87], [0.27, 7.41, 10.54], [9.15, 9.0, 6.86], [5.99, 5.01, 4.35], [5.23, 9.82, 3.15], [6.17, 3.67, 9.98], [4.77, 6.29, 9.71], [10.18, 7.01, 7.94], [9.46, 10.4, 0.72], [1.09, 10.74, 1.7], [2.04, 4.62, 0.75], [1.6, 0.81, 4.13], [4.27, 9.83, 8.16], [5.17, 2.54, 1.7], [8.61, 0.76, 5.94], [9.62, 0.04, 3.4], [7.58, 9.49, 4.33], [3.89, 0.28, 1.34]], "Ti": [[9.06, 9.91, 5.15], [6.77, 8.38, 3.14], [7.73, 5.37, 5.04], [3.94, 8.57, 3.97], [1.58, 3.5, 6.85], [4.02, 10.02, 9.92], [9.66, 6.72, 3.32], [2.49, 2.44, 4.19], [4.71, 5.62, 3.33], [9.9, 5.15, 8.62], [0.71, 9.79, 3.19], [0.79, 6.03, 0.97], [1.73, 3.53, 9.87], [3.59, 3.68, 1.44], [8.27, 7.69, 7.89], [2.14, 1.11, 0.86], [6.25, 5.31, 9.13], [1.36, 8.05, 9.09], [0.05, 7.95, 6.34], [2.03, 0.06, 5.8], [1.84, 5.55, 4.38]], "W": [[6.66, 1.94, 9.7], [8.86, 2.36, 6.83], [3.6, 5.78, 7.73], [8.81, 0.83, 1.93], [5.26, 9.19, 6.67], [0.5, 0.67, 9.03], [5.12, 0.89, 2.55]]}}, "density": {"method": "The volume that VASP's r²SCAN+rVV10 gave after the learned potential's quench.", "known_error": "It was 4% from the measured density (root mean square) in 45 oxide glasses and dense films.", "g_per_cm3": 4.74}, "thermal_conductivity": {"method": "Calculated by the harmonic theory of Allen and Feldman, in r²SCAN+rVV10 without spin, by our plane-wave PAW DFT code. That relaxed the cell's atoms again at its volume, to 0.003 eV/Å, and found its force constants by perturbation theory, at 500 eV and Γ. They were interpolated to 4×4×4 wavevectors, with the long-ranged forces of the Born charges. A mode's diffusivity sums its couplings to the others by the heat flux, and we gave that sum's delta function a Gaussian's standard deviation of 1.2 meV, which is four spacings of the lower half of the modes. The modes have Bose–Einstein statistics, and the structure is frozen at every temperature. Anharmonicity, the long free paths of sound waves, any electrons' heat and a film's interfaces are left out.", "known_error": "It usually reads low, and it failed its check on films. For about 55 bulk oxide glasses at room temperature, it gave a median 0.8 of the measured value, and 0.65 to 1.1 for eight in ten. About a quarter of those were measured as diffusivities, which we multiplied by our own heat capacities. For 19 oxide and nitride films the median was 0.8 too, but that range was 0.5 to 1.6, and it predicted the changes between one laboratory's films no better than assuming none. In–Zn and In–Ga–Zn oxides read 0.45 to 0.75, and no oxide of Hf or Zr could be checked. Other temperatures are nearly unchecked, and the cold values can be much lower still, as Si₃N₄'s was at 100 K.", "at_300_k_w_per_m_k": 0.888, "along_x_y_and_z_at_300_k_w_per_m_k": [0.824, 0.954, 0.887], "by_temperature_w_per_m_k": {"100 K": 0.4, "150 K": 0.583, "200 K": 0.718, "250 K": 0.817, "300 K": 0.888, "400 K": 0.981, "500 K": 1.04, "600 K": 1.07}}, "dielectric_response": {"method": "Perturbation theory in r²SCAN+rVV10 by our DFT code, on a shifted 2×2×2 mesh, with the ions' part from the harmonic modes at Γ. One soft mode can dominate that part in a cell.", "known_error": "These weren't themselves checked against measurements. In 356 oxide cells both constants were a median 2% above those of a method in VASP, whose static constant erred by about 25% against measured oxides. That one was 1.6 to 1.8 times too high for five of nine films with much La or Zr, and only 0.4 to 0.6 of the four highest measured constants, those of Nb₂O₅, SrTa₂O₆, LaLuO₃ and a bismuth borate.", "electronic_dielectric_constant": 5.0, "static_dielectric_constant": 25.3, "mean_born_charges_e": {"Nb": 6.53, "O": -2.51, "Ti": 5.39, "W": 6.38}}, "run_times": ["r²SCAN+rVV10 relaxation, perturbation theory with a field and Allen–Feldman sums in our DFT code (98 atoms): 558 s on 16 vCPUs (AMD EPYC)."]}